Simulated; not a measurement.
{"formula": "Mg3ZnAl3Ge2", "space_group": "P-62m", "property": "electric field gradients and quadrupole couplings", "method": {"name": "r²SCAN", "program": "dft", "known_error": "In our tests on 74 crystals, 83 quadrupole couplings of various elements lay typically 10% from the measured ones, and within 25% four times in five, though small ones can be far off."}, "notes": ["The gradients are for atoms at rest. Vzz is the tensor's principal value of largest size. A coupling is the size of eQVzz/h, for the isotope's tabulated quadrupole moment Q (Stone, IAEA, INDC(NDS)-0833, 2021)."], "caution": "Some of these results are doubtful; see the notes after them.", "values": {"sites": {"Mg": {"Vzz_1e21_V_per_m2": 0.26, "asymmetry": 0.04, "isotope": "25Mg", "quadrupole_coupling_size_MHz": 1.27, "highest_NQR_line_MHz": 0.381}, "Zn": {"Vzz_1e21_V_per_m2": -1.06, "asymmetry": 0.0, "isotope": "67Zn", "quadrupole_coupling_size_MHz": 3.12, "highest_NQR_line_MHz": 0.937}, "Al": {"Vzz_1e21_V_per_m2": -0.16, "asymmetry": 0.4, "Vzz_axis": "at right angles to c", "isotope": "27Al", "quadrupole_coupling_size_MHz": 0.553, "highest_NQR_line_MHz": 0.161}, "Ge": {"Vzz_1e21_V_per_m2": -3.45, "asymmetry": 0.0, "isotope": "73Ge", "quadrupole_coupling_size_MHz": 16.4, "highest_NQR_line_MHz": 2.73}}}, "structure": {"cell": {"a": 6.728, "c": 4.099}, "sites": [["Mg", "3f", 0.4089, 0, 0], ["Zn", "1a", 0, 0, 0], ["Al", "3g", 0.7555, 0, 0.5], ["Ge", "2d", "1/3", "2/3", 0.5]], "relaxed_in": "r²SCAN", "starting_structure": "a calculated one from the Alexandria database"}, "ground_state": {"method": "r²SCAN", "program": "dft", "energy_above_hull_meV_per_atom": 57, "magnetic_order": "none"}, "notes_on_the_results": {"notes": ["By Löwdin's projections, Al's p orbital along the axis of Vzz holds 0.79 electrons, and the two across it 0.94 each on average. These counts move charge from anions to cations, so they compare only between sites with like neighbours, and to about 0.03 electron. In our tests an imbalance of under 0.2 electron followed the gradient poorly.", "At Mg, Zn and Ge, a coarser mesh of k-points may change the gradient by up to a quarter, or by 0.04 × 10²¹ V/m² where it is small."]}, "run_times": {"this_property": ["r²SCAN single point with electric field gradients (9 atoms, 2,880 k-points): 15 s on 16 vCPUs (AMD EPYC).", "r²SCAN single point with electric field gradients (9 atoms, 1,600 k-points): 24 s on 4 vCPUs (AMD EPYC).", "r²SCAN single point (9 atoms, 768 k-points): 25 s on 4 vCPUs (AMD EPYC).", "Together these used 7.3 vCPU-minutes."]}}